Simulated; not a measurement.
{"formula": "LaMgAg", "space_group": "P-6m2", "property": "electric field gradients and quadrupole couplings", "method": {"name": "r²SCAN", "program": "dft", "known_error": "In our tests on 74 crystals, 83 quadrupole couplings of various elements lay typically 10% from the measured ones, and within 25% four times in five, though small ones can be far off."}, "notes": ["The gradients are for atoms at rest. Vzz is the tensor's principal value of largest size. A coupling is the size of eQVzz/h, for the isotope's tabulated quadrupole moment Q (Stone, IAEA, INDC(NDS)-0833, 2021)."], "caution": "Some of these results are doubtful; see the notes after them.", "values": {"sites": {"La": {"Vzz_1e21_V_per_m2": 13.1, "asymmetry": 0.0, "Vzz_axis": "along c (towards a neighbouring La)", "isotope": "139La", "quadrupole_coupling_size_MHz": 65.1, "highest_NQR_line_MHz": 13.9}, "Mg": {"Vzz_1e21_V_per_m2": 1.57, "asymmetry": 0.0, "isotope": "25Mg", "quadrupole_coupling_size_MHz": 7.54, "highest_NQR_line_MHz": 2.26}, "Ag": {"Vzz_1e21_V_per_m2": 10.8, "asymmetry": 0.0}}}, "structure": {"cell": {"a": 5.032, "c": 3.54}, "sites": [["La", "1a", 0, 0, 0], ["Mg", "1d", "1/3", "2/3", 0.5], ["Ag", "1f", "2/3", "1/3", 0.5]], "relaxed_in": "r²SCAN", "starting_structure": "a calculated one from the Alexandria database"}, "ground_state": {"method": "r²SCAN", "program": "dft", "energy_above_hull_meV_per_atom": 78, "magnetic_order": "none"}, "notes_on_the_results": {"notes": ["At Mg and Ag, a coarser mesh of k-points may change the gradient by up to a quarter, or by 0.04 × 10²¹ V/m² where it is small.", "The remaining notes are on the crystal's structure and ground state.", "The crystal lies 78 meV per atom above another structure of this formula, one from the Materials Project in space group P-62m."]}, "run_times": {"this_property": ["r²SCAN single point with electric field gradients (3 atoms, 15,488 k-points): 29 s on 16 vCPUs (Intel Xeon).", "r²SCAN single point with electric field gradients (3 atoms, 5,888 k-points): 39 s on 4 vCPUs (Intel Xeon).", "Together these used 10 vCPU-minutes."]}}